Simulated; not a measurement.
{"property": "adsorption energy", "adsorbate": "ZnEt2", "adsorbate_name": "diethylzinc", "adsorbate_formula": "C4H10Zn", "surface": "bare WC(0001), ending in W", "series": ["Adsorption of ZnEt2 on the bare close-packed faces of TiN, TaN and WC, changing the compound"], "definition": "The energy of the slab with one adsorbate, less those of the relaxed clean slab and the free adsorbate, so that a negative one means binding. It has no zero-point, thermal or spin–orbit term.", "method": "Plane-wave PAW DFT, with a dipole correction and Gaussian smearing of 0.2 eV, extrapolated to none. r²SCAN+rVV10 relaxed the slabs at a cutoff of 570 eV with a shifted 2×2 mesh, and their energies are single points with a Γ-centred 3×3 mesh. rev-vdW-DF2 and vdW-DF2 each relaxed the lowest structure and its references again, with no search of its own (so a looser form may be lower in it) and with the slab scaled to its own lattice, at 510 eV (570 for vdW-DF2). The free adsorbate is in a box, at Γ with 0.01 eV of smearing, relaxed from a conformer that the learned potential OrbMol chose. The DFT code's cutoffs are the middle of a smooth edge, and its single points have its search for lower electronic states. The slab's runs have no spin.", "slab": "The slab was cut from the bulk crystal, with 7 atomic layers, and W outermost on both sides. The lowest 3 are held at the bulk's places. Its cell has 48 W and 36 C, and one adsorbate on one side, which is 1.14 per nm².", "search": "The learned potential PET-MAD with D3 and another learned potential proposed poses from 240 starts and 48 further moves. DFT took a few steps in 16 trials, and went on to relax 7. The search was for the whole molecule, and didn't look for its reactions, whose products may lie much lower. Starts were put in contact, so a barrier may lie between the gas and a structure here.", "known_errors": "Against 5 measured energies of small molecules on RuO₂, IrO₂ and TiN, r²SCAN+rVV10 failed our check. It missed them by 0.47 eV on average (41% of their mean), mostly binding too strongly. The other methods' errors in the energies were 31% in rev-vdW-DF2, 17% in vdW-DF2 and 36% in RPBE. None of those adsorbates had Zn. Against the RPA on its own structures, on Cu, Ru, Mo and TiN, r²SCAN+rVV10 bound molecules more strongly by 0.42 eV on average (44%, in 38 cases), and atoms and radicals by 0.45 eV (12%, in 17). rev-vdW-DF2 did so by 21% and 13%. In 70 random cases, two searches that were at least as thorough as this one differed by over 0.05 eV in five (by up to 1.2 eV, or about 50%), and in a sixth only one of them found a minimum with the molecule whole. So a lower structure is missed in a few per cent or more. In 25 cases, 1.3 to 2 times the area moved the energy by 0.02 eV on average (1%), and 0.19 at most. On ten metallic faces two more held layers moved CO's and O's energies by 0.06 eV on average (2%), and by 0.13 at most.", "adsorption_energy_eV": {"r²SCAN+rVV10": -1.92, "rev-vdW-DF2": -1.63, "vdW-DF2": -0.91}, "agreement": "The 3 functionals agree on the sign. They span 1.01 eV, or 53% of r²SCAN+rVV10's value.", "lower_product_from_another_start": {"about": "So in r²SCAN+rVV10 the whole adsorbate is at best metastable. The barrier to this wasn't calculated and may be high, and other products may lie lower.", "binding": "It is split into C2H5Zn (bonded to the surface's W) and C2H5 (bonded to the surface's W). Within the adsorbate 1 Zn–C bond opened.", "energy_from_the_same_zero_eV": {"r²SCAN+rVV10": -3.38, "rev-vdW-DF2": -2.95, "vdW-DF2": -1.79}}, "log10_of_the_desorption_rate_per_s": {"about": "Only an estimate, which takes the binding energy for the barrier. Its prefactor of 1e16 per second is assumed, and could be off by two or three powers of ten. Each 0.1 eV of error in the energy is about another, and r²SCAN+rVV10 mostly binds too strongly, so the true rate is probably higher, and may lie outside the range. A reaction may come first.", "150 °C": {"r²SCAN+rVV10": -7, "range_over_the_functionals": [-7, 5]}, "300 °C": {"r²SCAN+rVV10": -1, "range_over_the_functionals": [-1, 8]}}, "in_r²SCAN+rVV10": {"geometry": {"about": "A bond here is a distance within 0.4 Å of the sum of two covalent radii, or 0.3 Å with H.", "binding": "Its Zn is bonded to 3 W of the surface; 1 of its C is bonded to 1 W of the surface.", "bonds_to_the_surface": {"adsorbate Zn (which had bonds to 2 C) to surface W (which had 3 C among its neighbours)": {"ang": [2.57, 2.58, 3.17], "bond_index_ICOBI": [0.19, 0.18, 0.07]}, "adsorbate C (which had bonds to 1 C, 2 H and 1 Zn) to surface W (which had 3 C among its neighbours)": {"ang": [2.77], "bond_index_ICOBI": [0.24]}}, "height_of_its_lowest_Zn_over_the_outermost_W_ang": 2.14, "its_most_changed_bonds_free_and_adsorbed_ang": {"Zn–C": [[1.93, 2.002], [1.93, 1.999]], "C–C": [[1.534, 1.522], [1.534, 1.523]]}, "angles_free_and_adsorbed_deg": {"at its bonded Zn": [[179.8], [138.7]]}, "largest_move_in_the_slab_but_for_H_ang": {"W": 0.08}, "shortest_distance_to_its_periodic_images_ang": 4.3}, "parts_of_the_energy_eV": {"straining_the_slab": 0.12, "straining_the_adsorbate": 0.49, "between_its_periodic_images_without_the_slab": -0.01, "joining_the_two_in_those_shapes": -2.52}, "rVV10's_term_within_the_whole_eV": -0.64, "bader_charges_e": {"net_on_the_adsorbate's_atoms": -0.35, "at_its_closest_bonds_before_and_after": {"adsorbate Zn (which had bonds to 2 C)": [0.78, 0.44], "adsorbate C (which had bonds to 1 C, 2 H and 1 Zn)": [-0.31, -0.37], "surface W (which had 3 C among its neighbours)": [0.72, 0.83]}}, "dipole_of_the_free_adsorbate_debye": 0.04, "work_function_clean_and_covered_eV": [5.17, 4.45], "d_band_centre_of_the_clean_site_from_the_fermi_level_eV": {"W": 0.42}, "other_relaxed_structures": [{"binding": "Its Zn is bonded to 3 W of the surface; 1 of its C is bonded to 1 W of the surface; 1 of its H is bonded to 1 W of the surface.", "closest_bonds": ["adsorbate Zn (which had bonds to 2 C) to surface W (which had 3 C among its neighbours), 2.62 Å", "adsorbate Zn (which had bonds to 2 C) to surface W (which had 3 C among its neighbours), 2.63 Å"], "energy_from_the_same_zero_eV": -1.87}], "structure": {"about": "In Å, from the slab's nearest atom, with z along the outward normal.", "cell_ang": [[10.071, 0.0, 0.0], [-5.035, 8.721, 0.0], [0.0, 0.0, 32.0]], "adsorbate": ["Zn -1.21 -0.93 2.08", "C 1.41 -0.75 3.40", "C 0.35 0.13 2.74", "H 2.10 -0.16 4.02", "H 0.98 -1.53 4.03", "H 2.02 -1.27 2.65", "H 0.84 0.89 2.11", "H -0.20 0.73 3.47", "C -2.59 -3.16 3.40", "C -2.87 -1.78 2.81", "H -1.68 -3.19 4.00", "H -3.42 -3.50 4.04", "H -2.47 -3.92 2.62", "H -3.79 -1.81 2.21", "H -3.08 -1.03 3.57"], "nearest_atoms_of_the_slab": ["W 0.00 0.00 0.00", "W -2.60 -1.50 -0.01", "W -2.57 -4.39 -0.07", "W 2.49 -1.48 -0.07", "W 2.50 1.44 -0.08", "W -5.09 -2.94 -0.08", "W -0.05 2.90 -0.08", "W -0.03 -2.95 -0.07", "W -5.09 -0.01 -0.07", "W -2.57 1.44 -0.06", "C -0.89 -1.46 -1.38", "C 1.64 -0.03 -1.42", "C -3.40 -2.94 -1.43"]}}, "as_the_other_functionals_relaxed_it": {"rev-vdW-DF2": {"lattice_longer_by_percent": 0.3, "binding": "Its Zn is bonded to 3 W of the surface, in a hollow with an atom of the next layer beneath it.", "bond_from_its_Zn_to_W_ang": 2.6}, "vdW-DF2": {"lattice_longer_by_percent": 2.4, "binding": "Its Zn is bonded to 2 W of the surface.", "bond_from_its_Zn_to_W_ang": 2.71}}, "orbital_levels_from_the_vacuum_eV": {"about": "An empty level within 1.2 eV of the vacuum is left out.", "r²SCAN+rVV10": {"free_adsorbate": {"highest_filled": -5.64}}}, "runs_below": "They are those on the slab with its adsorbate, and any that ran out of memory. The references' had like inputs, and are left out with their warnings. The first steps were stopped after six on purpose, which the DFT code can call a failure.", "run_times": ["run in the DFT code that needed more memory: 34 s on 8 vCPUs (AMD EPYC).", "relaxations with a learned potential, and not DFT (99 atoms): 47 s on one shared H100.", "search for poses with the learned potential PET-MAD-S 1.6.0 and D3 (99 atoms): 1,254 s on 16 vCPUs (AMD EPYC).", "r²SCAN+rVV10 first steps from several poses in the DFT code, 5 runs (99 atoms): 527 to 1,150 s each on 8 vCPUs (AMD EPYC, Intel Xeon).", "r²SCAN+rVV10 relaxation, 7 runs (99 atoms): 82 to 3,010 s each on 8 vCPUs (AMD EPYC, Intel Xeon).", "r²SCAN+rVV10 single point, 3 runs (99 atoms): 343 to 1,266 s each on 8 vCPUs (AMD EPYC, Intel Xeon).", "rev-vdW-DF2 relaxation, 2 runs (99 atoms): 236 to 419 s each on 8 vCPUs (Intel Xeon).", "rev-vdW-DF2 single point, 2 runs (99 atoms): 156 to 272 s each on 8 vCPUs (Intel Xeon).", "vdW-DF2 relaxation, 2 runs (99 atoms): 434 to 798 s each on 8 vCPUs (Intel Xeon).", "vdW-DF2 single point, 2 runs (99 atoms): 182 to 318 s each on 8 vCPUs (Intel Xeon)."]}